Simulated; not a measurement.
{"formula": "CoFe2O4", "space_group": "Fd-3m", "property": "a calculation that gave no result", "of": {"calculation": "a slab", "settings": {"faces": 3, "most_electrons": 3000, "hybrid_electrons": 1200, "states": true, "thickness": 12, "hybrid": true}}, "method": {"name": "a slab, for the crystal as relaxed in r²SCAN+U (U = 2.3 eV on Co and 2.5 eV on Fe)", "program": "dft"}, "notes": ["Those differ slightly, which adds to the error of any difference between the runs, and can by itself fail a check.", "The remaining notes are on the crystal's structure and ground state.", "In our tests on oxides, the gap in r²SCAN with a U missed measured ones by 0.5 eV on average, and was about as often too wide as too narrow.", "r²SCAN+U can choose the wrong magnetic order, or give one to a crystal that really has none."], "caution": "The crystal's structure or ground state is in some doubt; see the notes after the results.", "structure": {"origin_choice": 2, "cell": {"a": 8.453}, "sites": [["Co", "8a", 0.125, 0.125, 0.125], ["Fe", "16d", 0.5, 0.5, 0.5], ["O", "32e", 0.2598, 0.2598, 0.2598]], "relaxed_in": "r²SCAN+U (U = 2.3 eV on Co and 2.5 eV on Fe)", "starting_structure": "a calculated one from the Materials Project"}, "ground_state": {"method": "r²SCAN+U", "program": "dft", "energy_above_hull_meV_per_atom": 11, "magnetic_order": "ferrimagnetic"}, "notes_on_the_results": {"notes": ["It was stopped before it finished.", "The remaining notes are on the crystal's structure and ground state.", "The crystal lies 11 meV per atom above another structure of this formula, one from the Materials Project in space group Imma."]}, "run_times": {"this_calculation": ["The learned potential PET-OMat, first guess at the structure, which DFT may not use (14 atoms): 14 s on 4 vCPUs (AMD EPYC).", "The learned potential PET-OMat, screening and relaxations of candidate slabs, 4 runs: from 47 s (at most 96 atoms, 1 face) to 2.9 min (at most 96 atoms, 7 faces) on 16 vCPUs, summing to 7.9 min.", "r²SCAN+U single point, 12 runs (spin-polarised): from 22 s (28 atoms, 128 k-points) to 36 min (84 atoms, 15 k-points, cell with vacuum) on 16 vCPUs, summing to 78 min.", "r²SCAN+U single point, 3 runs (14 atoms, spin-polarised): from 38 s (175 k-points) to 50 s (210 k-points) on 4 vCPUs (AMD EPYC), summing to 2.2 min.", "r²SCAN+U single point, 2 runs (spin-polarised, cell with vacuum): 8.4 min (140 atoms, 16 k-points) and 9.8 min (70 atoms, 100 k-points) on 32 vCPUs (AMD EPYC).", "r²SCAN+U relaxation in a fixed cell, 4 runs (spin-polarised): from 2.0 min (28 atoms, 105 k-points, 5 steps) to 25 min (84 atoms, 9 k-points, cell with vacuum, 8 steps) on 16 vCPUs (AMD EPYC), summing to 48 min.", "r²SCAN+U relaxation in a fixed cell, 2 runs (140 atoms, spin-polarised, cell with vacuum): 20 min (12 k-points, 7 steps) and 84 min (9 k-points, 19 steps) on 32 vCPUs (AMD EPYC).", "HSE06 single point (14 atoms, 4×4×4 k-mesh, spin-polarised): 27 s on 16 vCPUs (AMD EPYC).", "r²SCAN+U single point with band energies, 2 runs (14 atoms, bands at 1 k-point, spin-polarised): 13 s (4×4×4 k-mesh) and 14 s (5×5×5 k-mesh) on 4 vCPUs (AMD EPYC).", "r²SCAN+U single point with band energies (140 atoms, 15 k-points, bands at 22 k-points, spin-polarised, cell with vacuum): 23 min on 16 vCPUs (AMD EPYC).", "r²SCAN+U single point with band energies (140 atoms, 16 k-points, bands at 20 k-points, spin-polarised, cell with vacuum): 11 min on 32 vCPUs (AMD EPYC).", "r²SCAN+U single point, with its SCF unconverged, 2 runs (spin-polarised, cell with vacuum): 69 min (84 atoms, 15 k-points) and 2.8 h (70 atoms, 25 k-points) on 16 vCPUs (AMD EPYC).", "r²SCAN+U single point, with its SCF unconverged, 2 runs (84 atoms, 60 k-points, spin-polarised, cell with vacuum): 2.9 to 3.6 h each on 32 vCPUs (Intel Xeon).", "r²SCAN+U single point (84 atoms, 15 k-points, spin-polarised, cell with vacuum): 3.5 h on 32 vCPUs (Intel Xeon).", "r²SCAN+U single point (70 atoms, 25 k-points, spin-polarised, cell with vacuum): 61 min on 16 vCPUs (AMD EPYC).", "HSE06 single point, with its SCF unconverged, 4 runs (84 atoms, spin-polarised, cell with vacuum): from 26 min (4 k-points) to 42 min (6 k-points) on 32 vCPUs (AMD EPYC), summing to 2.3 h.", "r²SCAN+U single point, out of memory (70 atoms, 25 k-points, spin-polarised, cell with vacuum): 8 s on 16 vCPUs (AMD EPYC).", "r²SCAN+U single point, out of memory, 4 runs (spin-polarised, cell with vacuum): from 20 s (70 atoms, 100 k-points) to 48 s (84 atoms, 60 k-points) on 32 vCPUs, summing to 2.2 min.", "Together these used 589 vCPU-hours."]}}